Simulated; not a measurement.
{"material": "Ta₂AlC on c-BN(001)", "family": "contacts to nitride semiconductors", "design": {"semiconductor": "c-BN", "face": "(001)", "contact": "Ta2AlC"}, "name": "Ta₂AlC on c-BN(001)", "semiconductor": "c-BN", "semiconductor_face": "(001)", "contact": "Ta2AlC", "contact_structure": "MAX phase", "contact_space_group": "P6_3/mmc", "spin": "none, so any magnetic order is left out", "terminating_element": null, "segregated_element": null, "method": "Periodic cells of alternating semiconductor and contact, each with two interfaces and its own orientation of the contact, which takes the strain. The learned potential PET-MAD chose each cell's endings and arrangement. Our DFT code then relaxed all but the semiconductor's middle in r²SCAN (PAW, 480 eV). A barrier joins r²SCAN's Fermi level to the bulk's HSE06 band edges through the electrostatic potential in that middle, with spin–orbit coupling in the valence edge. It and the interface energy are means of the cell's two interfaces. The interface energy is against the bulk semiconductor and the strained contact, whose strain energy is the learned potential's, at the chemical potentials given, which are in the middle of any range that is left free, and against the pure element for any added atoms. That with no reservoir has each cell at the potentials that favour it least, of those that the two crystals allow. A relaxation has settled once its forces are under 0.12 eV/Å and the next step promises under 0.03 eV, or once they are under 0.35 eV/Å and two steps have gained under 0.03 eV.", "check_against_measurements": {"summary": "This method failed its comparison with measurements on such contacts. Against published electron barriers of 13 contacts on GaN and AlN, it was 1.16 eV off (root mean square), though studies of n-type and p-type layers differ by more than that among themselves. Within one study, the difference between two contacts was 1.00 eV off, which is worse than the 0.42 eV of predicting none. AlGaN₂, BN, most compounds and interface energies are unchecked. That comparison came before the search was made to favour stoichiometric faces, and a rerun of most of its cases was still worse than predicting none. The calculated gaps of GaN and AlN are 3.15 and 5.61 eV, against a measured 3.43 (Liu et al., MRS Proceedings) and 6.02 (Physical Review B 82, 075208, 2010). So these values are this method's, and aren't known to be a real contact's.", "properties": {}}, "notes": ["with one cell, the barrier is that of the arrangement found, and another search could give a different one", "every interface is clean and at 0 K; the search lets the outer 3 to 4 Å of each crystal mix, which for a reactive metal can take up most or all of the contact, as that may be only 11 Å thick", "the search is short and can miss the lowest arrangement, and the barriers have no image lowering or band bending", "the k-mesh is shifted to leave out the zone's centre, so states at a band's very edge aren't sampled; a negative barrier means that the Fermi level lies in the band, and its size is rough", "VASP supplied the band edges' small steps from the k-mesh to the true extrema, and the spin–orbit shift", "in choosing the cells, any more or less N than a stoichiometric face has was priced at whichever end of the semiconductor's range of chemical potentials favours it least"], "electron_barrier_eV": 2.72, "hole_barrier_eV": 3.07, "hse06_band_gap_eV": 5.78, "interface_energy_J_per_m2": 3.54, "interface_energy_with_no_reservoir_J_per_m2": 4.38, "values_are": "means over the cells", "cells_without_a_result": 0, "barrier_standard_error_eV": 0.27, "barrier_standard_error_is": "from the 0.27 eV by which such a contact's cells usually scatter", "chemical_potentials_against_the_elements_eV": {"B": -1.32, "N": -1.32, "Ta": -0.41, "Al": -0.83, "C": -0.83}, "cells": [{"contact_face": "(0001)", "contact_strains_percent": [-0.3, -4.1], "area_angstrom2": 39.2, "formula": "C20Al15B54N54Ta40", "electron_barrier_eV": 2.72, "hole_barrier_eV": 3.07, "interface_energy_J_per_m2": 3.54, "k_mesh": [6, 4, 1], "largest_force_eV_per_angstrom": 0.284, "relaxation_settled": true, "thickest_mixed_layer_angstrom": 0.0, "contact_atoms": 75, "contact_atoms_over_3.6_angstrom_from_the_semiconductors": 57, "structure_from_the_learned_potential": {"lattice_angstrom": [[-5.11, 0.0, 0.0], [-2.555, -7.665, 0.0], [2.635, 0.767, 42.955]], "species": ["Ta", "Ta", "Ta", "Ta", "Ta", "C", "C", "C", "C", "C", "Ta", "Ta", "Ta", "Ta", "Ta", "N", "N", "N", "B", "B", "B", "B", "B", "B", "N", "N", "N", "N", "N", "N", "B", "B", "B", "B", "B", "B", "N", "N", "N", "N", "N", "N", "B", "B", "B", "B", "B", "B", "N", "N", "N", "N", "N", "N", "B", "B", "B", "B", "B", "B", "N", "N", "N", "N", "N", "N", "B", "B", "B", "B", "B", "B", "N", "N", "N", "N", "N", "N", "B", "B", "B", "B", "B", "B", "N", "N", "N", "N", "N", "N", "B", "B", "B", "B", "B", "B", "N", "N", "N", "N", "N", "N", "B", "B", "B", "B", "B", "B", "N", "N", "N", "N", "N", "N", "B", "B", "B", "B", "B", "B", "N", "N", "N", "Ta", "Ta", "Ta", "Ta", "Ta", "C", "C", "C", "C", "C", "Ta", "Ta", "Ta", "Ta", "Ta", "Al", "Al", "Al", "Al", "Al", "Ta", "Ta", "Ta", "Ta", "Ta", "C", "C", "C", "C", "C", "Ta", "Ta", "Ta", "Ta", "Ta", "Al", "Al", "Al", "Al", "Al", "Ta", "Ta", "Ta", "Ta", "Ta", "C", "C", "C", "C", "C", "Ta", "Ta", "Ta", "Ta", "Ta", "Al", "Al", "Al", "Al", "Al"], "cartesian_positions_angstrom": [[-5.416, -7.663, -12.161], [-5.393, -1.538, -12.132], [-2.838, -6.122, -12.132], [-5.404, -4.592, -12.107], [-2.85, -3.067, -12.107], [-1.112, 0.001, -10.902], [-1.099, -3.069, -10.82], [-3.654, -4.594, -10.818], [-3.694, -1.541, -10.806], [-6.249, -6.122, -10.807], [-1.939, -1.51, -9.59], [-4.494, -6.157, -9.59], [-4.526, 0.002, -9.53], [-4.498, -3.092, -9.421], [-1.942, -4.573, -9.42], [-1.257, 0.001, -8.155], [-1.248, -2.775, -8.08], [-3.804, -4.888, -8.081], [-5.026, -7.665, -7.238], [-0.057, -0.0, -7.208], [-2.457, -2.588, -7.184], [-5.011, -5.077, -7.181], [-5.196, -2.594, -7.139], [-2.638, -5.068, -7.144], [-2.566, -1.28, -6.35], [-5.118, -6.388, -6.346], [-5.103, -1.283, -6.321], [-2.552, -6.378, -6.325], [-2.566, -3.818, -6.266], [-5.125, -3.846, -6.263], [-6.388, -6.384, -5.42], [-3.83, -1.281, -5.416], [-3.832, -6.387, -5.389], [-1.277, -1.274, -5.391], [-3.838, -3.831, -5.366], [-1.286, -3.831, -5.364], [-6.384, -7.664, -4.531], [-3.83, -7.664, -4.516], [-6.388, -5.118, -4.51], [-3.837, -2.548, -4.506], [-3.835, -5.115, -4.503], [-1.276, -2.547, -4.504], [-5.111, -5.108, -3.594], [-5.111, -2.554, -3.592], [-2.556, -5.112, -3.596], [-2.556, -2.554, -3.596], [-2.555, -0.0, -3.608], [0.005, 0.001, -3.606], [-5.11, -3.832, -2.71], [-5.11, -1.278, -2.71], [-2.555, -3.832, -2.71], [-2.555, -1.278, -2.71], [-5.11, -6.387, -2.71], [-2.555, -6.387, -2.71], [-3.832, -6.387, -1.807], [-3.832, -3.832, -1.807], [-6.387, -6.387, -1.807], [-1.278, -3.832, -1.807], [-1.278, -1.278, -1.807], [-3.832, -1.278, -1.807], [-3.832, -5.11, -0.903], [-3.832, -2.555, -0.903], [-6.387, -5.11, -0.903], [-1.278, -2.555, -0.903], [-1.278, 0.0, -0.903], [-3.832, 0.0, -0.903], [0.0, 0.0, 0.0], [-2.555, -5.11, 0.0], [-2.555, 0.0, 0.0], [-5.11, -5.11, 0.0], [-5.11, -2.555, 0.0], [-2.555, -2.555, 0.0], [-2.555, -6.387, 0.903], [-2.555, -3.832, 0.903], [-5.11, -6.387, 0.903], [-5.11, -3.832, 0.903], [-5.11, -1.278, 0.903], [-2.555, -1.278, 0.903], [-3.832, -1.278, 1.807], [-6.387, -6.387, 1.807], [-1.278, -1.278, 1.807], [-3.832, -6.387, 1.807], [-3.832, -3.832, 1.807], [-1.278, -3.832, 1.807], [-3.832, 0.0, 2.71], [-6.387, -5.11, 2.71], [-1.278, 0.0, 2.71], [-3.832, -5.11, 2.71], [-3.832, -2.555, 2.71], [-1.278, -2.555, 2.71], [-2.554, -2.564, 3.612], [-2.554, 0.004, 3.601], [-5.109, -2.554, 3.604], [-0.0, 0.002, 3.598], [-2.553, -5.103, 3.609], [-5.111, -5.104, 3.606], [-2.556, -6.37, 4.497], [-5.111, -6.376, 4.502], [-5.107, -1.283, 4.499], [-2.552, -1.293, 4.497], [-5.113, -3.828, 4.538], [-2.552, -3.837, 4.566], [-3.829, -6.39, 5.375], [-3.827, -1.27, 5.375], [-1.277, -1.284, 5.375], [-6.393, -6.376, 5.377], [-3.863, -3.831, 5.454], [-6.356, -3.83, 5.471], [-1.273, -0.018, 6.234], [-6.382, -7.644, 6.232], [-3.851, -5.148, 6.353], [-3.85, -2.514, 6.353], [-6.369, -5.14, 6.381], [-1.263, -2.518, 6.38], [-5.11, -7.598, 7.111], [-5.106, -0.065, 7.111], [-2.571, -2.532, 7.203], [-2.57, -5.136, 7.2], [-5.096, -5.433, 7.314], [-5.098, -2.226, 7.313], [-2.643, -1.08, 8.112], [-2.642, -6.58, 8.112], [-2.656, -3.831, 8.132], [-4.464, -6.865, 9.319], [-4.461, -0.793, 9.319], [-4.446, -3.828, 9.435], [-1.84, -5.32, 9.583], [-1.84, -2.334, 9.584], [-3.6, -5.362, 10.717], [-1.043, -0.731, 10.717], [-6.154, -6.926, 10.717], [-3.599, -2.295, 10.719], [-6.129, -3.828, 10.86], [-2.759, -6.908, 12.001], [-2.76, -0.745, 12.002], [-5.29, -5.378, 12.032], [-5.29, -2.274, 12.032], [-2.776, -3.826, 12.052], [-4.486, -6.914, 14.305], [-1.942, -5.382, 14.301], [-4.506, -3.832, 14.307], [-1.942, -2.283, 14.302], [-4.486, -0.751, 14.305], [-2.763, -6.896, 16.577], [-5.319, -5.364, 16.574], [-2.763, -3.83, 16.572], [-5.319, -2.295, 16.574], [-2.763, -0.764, 16.577], [-1.045, -0.766, 17.864], [-6.155, -6.897, 17.864], [-3.601, -5.363, 17.862], [-6.156, -3.831, 17.861], [-3.601, -2.299, 17.863], [-4.44, -6.896, 19.153], [-1.885, -5.363, 19.152], [-4.44, -3.831, 19.152], [-1.885, -2.298, 19.152], [-4.44, -0.765, 19.153], [-2.711, -6.9, 21.429], [-5.266, -5.367, 21.429], [-2.711, -3.834, 21.429], [-5.266, -2.301, 21.429], [-2.711, -0.768, 21.429], [-4.444, -6.894, 23.707], [-1.889, -5.362, 23.706], [-4.444, -3.829, 23.706], [-1.889, -2.295, 23.706], [-4.444, -0.762, 23.706], [-1.049, -0.763, 24.993], [-6.159, -6.896, 24.995], [-3.604, -5.363, 24.994], [-6.159, -3.83, 24.992], [-3.604, -2.296, 24.992], [-2.765, -6.893, 26.287], [-5.32, -5.359, 26.284], [-2.765, -3.827, 26.282], [-5.32, -2.294, 26.282], [-2.765, -0.763, 26.284], [-4.503, -6.9, 28.553], [-1.948, -5.358, 28.558], [-4.49, -3.82, 28.561], [-1.935, -2.314, 28.561], [-4.502, -0.776, 28.558]]}, "structure_relaxed_in_r2scan": {"lattice_angstrom": [[-5.11, 0.0, 0.0], [-2.555, -7.665, 0.0], [2.639, 0.773, 42.838]], "species": ["Ta", "Ta", "Ta", "Ta", "Ta", "C", "C", "C", "C", "C", "Ta", "Ta", "Ta", "Ta", "Ta", "N", "N", "N", "B", "B", "B", "B", "B", "B", "N", "N", "N", "N", "N", "N", "B", "B", "B", "B", "B", "B", "N", "N", "N", "N", "N", "N", "B", "B", "B", "B", "B", "B", "N", "N", "N", "N", "N", "N", "B", "B", "B", "B", "B", "B", "N", "N", "N", "N", "N", "N", "B", "B", "B", "B", "B", "B", "N", "N", "N", "N", "N", "N", "B", "B", "B", "B", "B", "B", "N", "N", "N", "N", "N", "N", "B", "B", "B", "B", "B", "B", "N", "N", "N", "N", "N", "N", "B", "B", "B", "B", "B", "B", "N", "N", "N", "N", "N", "N", "B", "B", "B", "B", "B", "B", "N", "N", "N", "Ta", "Ta", "Ta", "Ta", "Ta", "C", "C", "C", "C", "C", "Ta", "Ta", "Ta", "Ta", "Ta", "Al", "Al", "Al", "Al", "Al", "Ta", "Ta", "Ta", "Ta", "Ta", "C", "C", "C", "C", "C", "Ta", "Ta", "Ta", "Ta", "Ta", "Al", "Al", "Al", "Al", "Al", "Ta", "Ta", "Ta", "Ta", "Ta", "C", "C", "C", "C", "C", "Ta", "Ta", "Ta", "Ta", "Ta", "Al", "Al", "Al", "Al", "Al"], "cartesian_positions_angstrom": [[-5.429, -7.664, -12.154], [-5.402, -1.549, -12.12], [-2.85, -6.12, -12.129], [-5.433, -4.604, -12.097], [-2.874, -3.065, -12.092], [-1.121, -0.001, -10.918], [-1.114, -3.066, -10.818], [-3.668, -4.6, -10.82], [-3.697, -1.542, -10.79], [-6.249, -6.122, -10.791], [-1.932, -1.524, -9.582], [-4.484, -6.133, -9.584], [-4.523, 0.002, -9.602], [-4.47, -3.11, -9.41], [-1.911, -4.56, -9.406], [-1.239, -0.002, -8.146], [-1.214, -2.767, -8.079], [-3.769, -4.896, -8.078], [-5.066, -7.668, -7.262], [-0.019, 0.006, -7.219], [-2.493, -2.594, -7.218], [-5.048, -5.073, -7.22], [-5.144, -2.592, -7.15], [-2.588, -5.07, -7.149], [-2.556, -1.287, -6.363], [-5.11, -6.383, -6.369], [-5.101, -1.281, -6.339], [-2.54, -6.377, -6.332], [-2.562, -3.82, -6.27], [-5.108, -3.843, -6.274], [-6.376, -6.382, -5.437], [-3.827, -1.28, -5.44], [-3.832, -6.387, -5.428], [-1.275, -1.276, -5.426], [-3.833, -3.836, -5.379], [-1.276, -3.83, -5.389], [-6.37, -7.664, -4.532], [-3.821, -7.664, -4.529], [-6.384, -5.112, -4.511], [-3.829, -2.546, -4.51], [-3.826, -5.123, -4.504], [-1.275, -2.546, -4.509], [-5.107, -5.114, -3.611], [-5.106, -2.549, -3.611], [-2.547, -5.116, -3.609], [-2.552, -2.55, -3.611], [-2.544, 0.0, -3.621], [0.015, 0.0, -3.622], [-5.11, -3.832, -2.71], [-5.11, -1.278, -2.71], [-2.555, -3.832, -2.71], [-2.555, -1.278, -2.71], [-5.11, -6.387, -2.71], [-2.555, -6.387, -2.71], [-3.832, -6.387, -1.807], [-3.832, -3.832, -1.807], [-6.387, -6.387, -1.807], [-1.278, -3.832, -1.807], [-1.278, -1.278, -1.807], [-3.832, -1.278, -1.807], [-3.832, -5.11, -0.903], [-3.832, -2.555, -0.903], [-6.387, -5.11, -0.903], [-1.278, -2.555, -0.903], [-1.278, 0.0, -0.903], [-3.832, 0.0, -0.903], [0.0, 0.0, 0.0], [-2.555, -5.11, 0.0], [-2.555, 0.0, 0.0], [-5.11, -5.11, 0.0], [-5.11, -2.555, 0.0], [-2.555, -2.555, 0.0], [-2.555, -6.387, 0.903], [-2.555, -3.832, 0.903], [-5.11, -6.387, 0.903], [-5.11, -3.832, 0.903], [-5.11, -1.278, 0.903], [-2.555, -1.278, 0.903], [-3.832, -1.278, 1.807], [-6.387, -6.387, 1.807], [-1.278, -1.278, 1.807], [-3.832, -6.387, 1.807], [-3.832, -3.832, 1.807], [-1.278, -3.832, 1.807], [-3.832, 0.0, 2.71], [-6.387, -5.11, 2.71], [-1.278, 0.0, 2.71], [-3.832, -5.11, 2.71], [-3.832, -2.555, 2.71], [-1.278, -2.555, 2.71], [-2.554, -2.564, 3.622], [-2.555, 0.004, 3.603], [-5.11, -2.556, 3.615], [-0.0, -0.007, 3.602], [-2.555, -5.11, 3.62], [-5.11, -5.105, 3.615], [-2.557, -6.386, 4.496], [-5.113, -6.378, 4.498], [-5.106, -1.286, 4.503], [-2.552, -1.284, 4.494], [-5.107, -3.83, 4.539], [-2.551, -3.839, 4.556], [-3.833, -6.391, 5.386], [-3.826, -1.28, 5.39], [-1.28, -1.293, 5.392], [-6.393, -6.384, 5.391], [-3.852, -3.837, 5.463], [-6.36, -3.834, 5.478], [-1.282, -0.022, 6.238], [-6.392, -7.651, 6.245], [-3.85, -5.152, 6.348], [-3.852, -2.521, 6.349], [-6.384, -5.146, 6.374], [-1.272, -2.528, 6.382], [-5.117, -7.624, 7.106], [-5.121, -0.039, 7.107], [-2.582, -2.54, 7.206], [-2.58, -5.126, 7.205], [-5.098, -5.312, 7.317], [-5.095, -2.356, 7.321], [-2.647, -1.089, 8.102], [-2.65, -6.57, 8.1], [-2.662, -3.832, 8.131], [-4.524, -6.881, 9.318], [-4.519, -0.773, 9.321], [-4.501, -3.83, 9.404], [-1.91, -5.341, 9.609], [-1.914, -2.318, 9.609], [-3.639, -5.376, 10.727], [-1.082, -0.738, 10.724], [-6.191, -6.916, 10.733], [-3.641, -2.277, 10.73], [-6.174, -3.829, 10.833], [-2.787, -6.923, 11.995], [-2.784, -0.736, 11.991], [-5.327, -5.365, 12.028], [-5.324, -2.29, 12.026], [-2.826, -3.827, 12.04], [-4.515, -6.903, 14.301], [-1.966, -5.364, 14.295], [-4.516, -3.825, 14.312], [-1.966, -2.286, 14.295], [-4.516, -0.756, 14.3], [-2.782, -6.889, 16.552], [-5.337, -5.357, 16.554], [-2.781, -3.822, 16.551], [-5.338, -2.289, 16.552], [-2.782, -0.758, 16.552], [-1.057, -0.76, 17.84], [-6.167, -6.892, 17.84], [-3.612, -5.359, 17.84], [-6.166, -3.827, 17.839], [-3.612, -2.294, 17.838], [-4.443, -6.899, 19.13], [-1.888, -5.365, 19.129], [-4.443, -3.833, 19.129], [-1.89, -2.301, 19.128], [-4.444, -0.767, 19.128], [-2.706, -6.893, 21.382], [-5.262, -5.362, 21.382], [-2.706, -3.829, 21.382], [-5.261, -2.295, 21.381], [-2.707, -0.763, 21.381], [-4.442, -6.898, 23.636], [-1.887, -5.365, 23.636], [-4.442, -3.831, 23.634], [-1.888, -2.299, 23.634], [-4.443, -0.765, 23.635], [-1.054, -0.761, 24.922], [-6.164, -6.892, 24.923], [-3.609, -5.359, 24.923], [-6.165, -3.826, 24.921], [-3.61, -2.294, 24.92], [-2.778, -6.89, 26.212], [-5.331, -5.357, 26.208], [-2.777, -3.824, 26.208], [-5.332, -2.29, 26.207], [-2.776, -0.759, 26.206], [-4.521, -6.892, 28.452], [-1.957, -5.346, 28.46], [-4.507, -3.815, 28.464], [-1.948, -2.304, 28.464], [-4.507, -0.77, 28.46]]}}], "notes_on_the_results": {"notes": ["the search could add or remove atoms at the chemical potentials given, as if from a reservoir, and the interface energy includes what that gained; had the two crystals been their only source, with pure elements left over, the same cells would give 4.38 J/m², or less if those elements reacted in turn"]}, "run_times": ["structure search with the learned potential PET-MAD, 2 runs (183 to 223 atoms): 1,279 to 1,555 s each on 16 vCPUs (AMD EPYC).", "r²SCAN relaxation in our DFT code (183 atoms): 445 s on 16 vCPUs (AMD EPYC).", "r²SCAN single point in our DFT code (183 atoms): 629 s on 16 vCPUs (AMD EPYC)."]}